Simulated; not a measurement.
{"formula": "Ba2Pd3Ag", "space_group": "R-3m", "property": "electric field gradients and quadrupole couplings", "method": {"name": "r²SCAN", "program": "our DFT code", "known_error": "In our tests on 74 crystals, 83 quadrupole couplings of various elements lay typically 10% from the measured ones, and within 25% four times in five, though small ones can be far off."}, "notes": ["The gradients are for atoms at rest. Vzz is the tensor's principal value of largest size. A coupling is the size of eQVzz/h, for the isotope's tabulated quadrupole moment Q (Stone, IAEA, INDC(NDS)-0833, 2021).", "The gradient at Pd is what is left of large parts that cancel. In our repeats of gradients over 0.3 × 10²¹ V/m² that passed our other checks, our DFT code's and VASP's sizes differed by over a quarter at 3 of 36 sites of Pd and 12 of 55 of Pt."], "caution": "Some of these results are doubtful; see the notes after them.", "structure": {"cell": {"a": 5.832, "c": 13.685}, "sites": [["Ba", "6c", 0, 0, 0.3743], ["Pd", "9d", 0.5, 0, 0.5], ["Ag", "3a", 0, 0, 0]], "relaxed_in": "r²SCAN", "starting_structure": "a calculated one from the Alexandria database"}, "values": {"sites": {"Ba": {"Vzz_1e21_V_per_m2": 0.09, "asymmetry": 0.0, "Vzz_axis": "along c (towards a neighbouring Ba)", "isotope": "137Ba", "quadrupole_coupling_size_MHz": 0.537, "highest_NQR_line_MHz": 0.268}, "Pd": {"Vzz_1e21_V_per_m2": -12.2, "asymmetry": 0.35, "isotope": "105Pd", "quadrupole_coupling_size_MHz": 195, "highest_NQR_line_MHz": 57.0}, "Ag": {"Vzz_1e21_V_per_m2": -14.9, "asymmetry": 0.0}}}, "ground_state": {"method": "r²SCAN", "program": "our DFT code", "energy_above_hull_meV_per_atom": 39, "magnetic_order": "none"}, "notes_on_the_results": {"notes": ["At Ba, a coarser mesh of k-points changes the gradient by 14%.", "At Pd and Ag, a coarser mesh of k-points may change the gradient by up to a quarter, or by 0.04 × 10²¹ V/m² where it is small."]}, "run_times": {"this_property": ["Our DFT code, r²SCAN single point with electric field gradients (6 atoms, 15×15×15 k-mesh): 13 s on 16 vCPUs (AMD EPYC).", "Our DFT code, r²SCAN single point with electric field gradients (6 atoms, 11×11×11 k-mesh): 21 s on 4 vCPUs (AMD EPYC).", "Together these used 4.9 vCPU-minutes."]}}